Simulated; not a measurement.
{"formula": "Ba(AsF6)F", "space_group": "P-1", "property": "point defect", "of": {"defect": "F vacancy", "site": ["F", "2i", 0.2851, 0.5809, 0.5994]}, "method": {"name": "HSE06 supercell at one k-point, with the atoms held where r²SCAN left them after a search in PBEsol, and corrected for its size", "program": "VASP 6.6.1, with our DFT code for the band gap and the permittivities, and pydefect 0.10.1 for the correction", "known_error": "Seven anion vacancies' levels were 0.5 eV from measured ones on average."}, "notes": ["The remaining notes are on the crystal's structure and ground state.", "The gap of a halide in r²SCAN is typically 25 to 35% too narrow, by our tests."], "caution": "Some of these results are doubtful; see the notes after them.", "values": {"host_band_gap_eV": 6.39, "stable_charges": null, "transition_levels": [{"charges": "+1/-1", "above_valence_band_eV": null, "below_conduction_band_eV": null}]}, "structure": {"cell": {"a": 4.75, "b": 7.469, "c": 7.633, "alpha": 106.83, "beta": 102.17, "gamma": 90.23}, "sites": [["Ba", "2i", 0.1691, 0.3368, 0.2783], ["As", "2i", 0.3543, 0.1872, 0.7902], ["F", "2i", 0.0882, 0.0642, 0.846], ["F", "2i", 0.1305, 0.1816, 0.5783], ["F", "2i", 0.212, 0.3956, 0.9007], ["F", "2i", 0.2851, 0.5809, 0.5994], ["F", "2i", 0.3776, 0.6884, 0.2565], ["F", "2i", 0.4258, 0.7995, 0.9905], ["F", "2i", 0.4899, 0.977, 0.6895]], "relaxed_in": "r²SCAN", "starting_structure": "a guess, made by putting other elements into another crystal's structure, and relaxing or resizing it with learned potentials"}, "ground_state": {"method": "r²SCAN", "program": "our DFT code", "energy_above_hull_meV_per_atom": 0, "magnetic_order": "none"}, "notes_on_the_results": {"notes": ["Charges from +1 to −1 were calculated, in a supercell of 90 atoms whose images lie 10.9 Å apart. There, at one mean-value k-point, away from Γ, VASP relaxed nine defect structures with PBEsol, and then, with r²SCAN, the best at each charge that the defect held. A relaxation stops, often at its first step in the second functional, once it is predicted to gain under 4 meV more in the first or 8 meV in the second, and that gain is counted. One that runs out of steps may have up to 50 meV left. The size correction (after Kumagai and Oba) uses a static permittivity of 6.8 to 8.1 by axis. Of three sites it is on the one that is lowest at a charge of +1, by 1.73 and 1.74 eV in PBEsol. Its other charges were started only there, and on another site its levels may differ. Of the seven sites that F has, only three were calculated.", "VASP then ran HSE06 on three of the defect's structures and on the perfect cell, with the atoms held. Those are the states that were stable in r²SCAN or might become so, and the hybrid hasn't tested any other charge. The valence-band top is the perfect cell's highest level, moved by r²SCAN's step from its k-point to the true top, and the gap of 6.4 eV is HSE06's by our DFT code.", "The study in r²SCAN has these doubts. At a charge of −1, but for the move of the conduction-band bottom to HSE06's, electrons are bound hardly more deeply than in the perfect crystal, if at all, and may lie on the host. So that charge isn't counted. Whether a charge more negative than +1 is stable isn't known, since that turns on an energy that this method can't give. The hybrid ran only on its structures, so a level beside a charge of −1 isn't settled here either.", "As the Fermi level rises through the gap, the defect's charge seems to go from +1 to −1. (+1/−1) isn't settled, and came out 3.85 eV above the valence-band top and 2.53 eV below the conduction-band bottom. It takes more than one electron at once (negative U), and there the charge 0 lies 0.69 eV higher.", "Counting from the valence-band top, the study from r²SCAN's energies, in the same gap, has (+1/−1) at 3.76 eV. Not all of that study's levels are settled.", "At a charge of +1, its 3 nearest Ba (at first 2.54 to 2.57 Å away) move about 0.2 Å outwards, and its 9 nearest F (at first 2.86 to 3.08 Å away) move by 0.1 to 0.3 Å inwards. At a charge of −1, one F atom nearby moves 2.9 Å, into the empty site (so that the vacancy is then on that atom's site), and then has 3 Ba at 2.55 to 2.63 Å and 7 F at 2.81 to 3.08 Å.", "At a charge of −1, HSE06 leaves a force of 0.9 eV/Å, net of any in the perfect cell, on an atom, so that state might gain up to some tenths of an eV by relaxing.", "At a charge of −1 the vacancy has moved from the site that is named to a neighbouring one, which may be of another kind. Only the nearest neighbours are listed, so longer bonds may be left out.", "HSE06 often makes so wide a gap too narrow, by a few tenths of an eV or, in the widest, by over 2 eV, so levels may lie further from one edge or both than is given, and one just inside the true gap may be missed."]}, "run_times": {"this_property": ["Our DFT code, r²SCAN single point (18 atoms, 45 k-points): 18 s on 4 vCPUs (AMD EPYC).", "Our DFT code, HSE06 single point with band energies (18 atoms, 24 k-points, bands at 3 k-points): 83 s on 16 vCPUs (AMD EPYC).", "Our DFT code, r²SCAN single point with band energies (18 atoms, 72 k-points, bands at 4 k-points): 8 s on 16 vCPUs (AMD EPYC).", "Our DFT code, r²SCAN DFPT Γ-point phonons, permittivity and Born charges with their ground state (18 atoms, 45 k-points, further k-points of its own for the field's response): 59 s on 16 vCPUs (AMD EPYC).", "pydefect, finite-size charge corrections, 10 runs: 2 to 5 s each on 4 vCPUs, summing to 27 s.", "Its runs, timed or not, include those on the perfect crystal, and the semilocal search for the defect's structures."]}}